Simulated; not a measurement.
{"formula": "CrMn3Ga2C2", "space_group": "P3m1", "property": "relaxed structure and formation energy", "method": {"name": "r²SCAN", "program": "dft", "known_error": "On magnetic metals in our tests, it missed measured formation enthalpies by 0.08 eV per atom and volumes by 2% on average. Its competing phases and elements may have used one too. Put on one zero, their energies agreed within 0.13 meV per atom in nine of ten, but about one magnetic run in fifty ended in another state."}, "notes": ["A learned potential took the relaxation's first steps, and DFT finished it. No distortion of lower symmetry was looked for, except any that an order of spins or orbitals brings, so the crystal may be unstable against one.", "The hull is built from a list of measured and predicted phases of these elements, in the same method. Most of those were relaxed by a learned potential and then loosely by DFT, which in a few left the potential's cell as it was.", "In our tests the cohesive energies of 22 transition metals missed by 0.4 eV per atom on average, and a compound carries its elements' errors in proportion.", "The states at the Fermi level are averaged over about 0.1 eV.", "A label such as Mn1 counts that element's sites, in the structure's order.", "Our list of phases has no other structure of this formula, so none was compared.", "r²SCAN puts the magnetic metals Cr, Fe and Co too low in energy beside many of their compounds, so one that has been made can seem unstable, most of all where that element is among its competing phases. In our tests, the formation energies of CoSb, Co₂P, Zr₂Co, HfCo₂, FeGe, FeSi and Cr₃Si lay about 0.1 to 0.2 eV per atom above measured ones, but those of Pt's alloys with Cr or Fe (CrPt₃, FePt, FePt₃ and Fe₃Pt) lay about as far below.", "r²SCAN can give a metal moments that are too large, or that the real one lacks, and can choose the wrong order."], "values": {"formation_energy_eV_per_atom": -0.149, "energy_above_hull_meV_per_atom": 7, "cohesive_energy_eV_per_atom": 4.41, "band_gap_eV": 0.0, "states_at_fermi_level_per_eV_per_atom": 0.33, "unenhanced_sommerfeld_coefficient_mJ_per_K2_per_mol_of_atoms": 0.77, "density_g_per_cm3": 6.9, "volume_Å3_per_atom": 11.44, "magnetic_order": "antiferromagnetic", "kind_of_order_is_decided_in_this_method": true, "net_moment_μB_per_formula_unit": 0.0, "dimensions_of_bonding": 3, "is_polar": true, "nearest_neighbours_Å": {"Cr–C": 1.98, "Mn–C": 1.98, "Cr–Ga": 2.65, "Mn–Ga": 2.65}, "neighbours": {"Cr": "3 C at 1.98 Å, 3 Ga at 2.65 Å, 3 Mn at 2.74 Å and 6 Cr at 2.90 Å", "Mn1 and Mn2": "3 C at 1.98 to 1.99 Å, 3 Ga at 2.65 to 2.66 Å and 9 Mn at 2.71 to 2.90 Å", "Mn3": "3 C at 2.01 Å, 3 Ga at 2.65 Å, 3 Cr at 2.74 Å and 6 Mn at 2.90 Å", "Ga1": "6 Mn at 2.65 Å and 6 Ga at 2.90 Å [anticuboctahedron]", "Ga2": "3 Cr at 2.65 Å, 3 Mn at 2.66 Å and 6 Ga at 2.90 Å [anticuboctahedron]", "C1": "6 Mn (3 at 1.98 and 3 at 1.99 Å) [CMn₆ octahedron, angles 86 to 94°]", "C2": "3 Cr at 1.98 Å and 3 Mn at 2.01 Å [CCr₃Mn₃ octahedron, angles 87 to 94°]"}, "lowest_mixture_of_other_formulas": [{"formula": "Mn2GaC", "space_group": "P6_3/mmc", "share_of_atoms": 0.75, "formation_energy_eV_per_atom": -0.173, "structure_is_by_analogy": true}, {"formula": "Cr2GaC", "space_group": "P6_3/mmc", "share_of_atoms": 0.25, "formation_energy_eV_per_atom": -0.105, "structure_is_from": "the Materials Project"}], "energy_above_that_mixture_meV_per_atom": 7}, "structure": {"cell": {"a": 2.904, "c": 12.531}, "sites": [["Cr", "1a", 0, 0, 0], ["Mn", "1a", 0, 0, 0.3288], ["Mn", "1b", "1/3", "2/3", 0.4989], ["Mn", "1b", "1/3", "2/3", 0.827], ["Ga", "1a", 0, 0, 0.6632], ["Ga", "1b", "1/3", "2/3", 0.1638], ["C", "1c", "2/3", "1/3", 0.4132], ["C", "1c", "2/3", "1/3", 0.9156]], "relaxed_in": "r²SCAN", "before_relaxation": {"source": "a calculated one from the Open Quantum Materials Database", "space_group": "P3m1", "cell": {"a": 2.894, "c": 12.295}, "sites": [["Cr", "1a", 0, 0, 0], ["Mn", "1a", 0, 0, 0.332], ["Mn", "1b", "1/3", "2/3", 0.5012], ["Mn", "1b", "1/3", "2/3", 0.8318], ["Ga", "1a", 0, 0, 0.6667], ["Ga", "1b", "1/3", "2/3", 0.1653], ["C", "1c", "2/3", "1/3", 0.4165], ["C", "1c", "2/3", "1/3", 0.9143]]}}, "notes_on_the_results": {"notes": ["Through its 3 C, Cr shares edges with 3 Mn, and corners with 6 Cr (Cr–C–Cr 94°) and 3 Mn. Through their 3 C, Mn1 and Mn2 each share edges with 3 Mn, and corners with 9 Mn (Mn–C–Mn 94 to 180°). Through its 3 C, Mn3 shares edges with 3 Cr, and corners with 3 Cr and 6 Mn (Mn–C–Mn 92°). That count leaves out Ga.", "The formation energy is relative to antiferromagnetic bcc Cr, antiferromagnetic δ-Mn (lower in r²SCAN than its usual form), α-Ga and graphite."]}, "run_times": {"relaxation_and_ground_state": ["The learned potential PET-OMat, first guess at the structure, which DFT may not use (8 atoms): 9 s on 4 vCPUs (AMD EPYC).", "r²SCAN single point, 18 runs (8 atoms): from 11 s (441 k-points, spin-polarised, light settings) to 29 s (972 k-points, spin-polarised) on 4 vCPUs (AMD EPYC), summing to 5.8 min.", "r²SCAN single point, 29 runs (spin-polarised): from 12 s (16 atoms, 392 k-points, light settings) to 55 s (32 atoms, 192 k-points, light settings) on 16 vCPUs (AMD EPYC), summing to 11 min.", "r²SCAN relaxation, 8 runs (spin-polarised): from 11 s (8 atoms, 441 k-points, 7 steps) to 40 s (16 atoms, 216 k-points, 6 steps) on 16 vCPUs (AMD EPYC), summing to 3.3 min.", "r²SCAN single point with band energies (16 atoms, 578 k-points, bands at 122 k-points, spin-polarised): 39 s on 16 vCPUs (AMD EPYC).", "Together these used 4.3 vCPU-hours."]}}